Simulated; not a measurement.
{"formula": "W2Fe5SiB2", "space_group": "P4/mbm", "property": "a calculation that gave no result", "of": {"calculation": "a swap", "settings": {"elements": "metals"}}, "method": {"name": "a swap, for the crystal as relaxed in r²SCAN", "program": "dft"}, "notes": ["The remaining notes are on the crystal's structure and ground state.", "r²SCAN puts the magnetic metals Cr, Fe and Co too low in energy beside many of their compounds, so one that has been made can seem unstable, most of all where that element is among its competing phases.", "r²SCAN can give a metal moments that are too large, or that the real one lacks, and can choose the wrong order."], "caution": "Some of these results are doubtful; see the notes after them.", "structure": {"cell": {"a": 8.624, "c": 2.764}, "sites": [["W", "4g", 0.1781, 0.6781, 0], ["Fe", "2c", 0, 0.5, 0.5], ["Fe", "8j", 0.0627, 0.213, 0.5], ["Si", "2a", 0, 0, 0], ["B", "4g", 0.3769, 0.8769, 0]], "relaxed_in": "r²SCAN", "starting_structure": "a calculated one from the Alexandria database"}, "ground_state": {"method": "r²SCAN", "program": "dft", "energy_above_hull_meV_per_atom": 121, "magnetic_order": "antiferromagnetic"}, "notes_on_the_results": {"notes": ["Those differ slightly, which adds to the error of any difference between the runs, and can by itself fail a check.", "It was stopped before it finished."]}, "run_times": {"this_calculation": ["The learned potential PET-OMat, relaxations of a supercell with an antisite pair, 2 runs (80 atoms): 48 s (4 defect positions) and 64 s (11 defect positions) on 16 vCPUs (AMD EPYC).", "r²SCAN relaxation in a fixed cell, 9 runs (80 atoms, 3×3×3 k-mesh, spin-polarised): from 4.0 min (5 steps) to 30 min (32 steps) on 16 vCPUs, summing to 1.7 h.", "r²SCAN single point, 18 runs (spin-polarised): from 31 s (40 atoms, 54 k-points) to 14 min (80 atoms, 3×3×3 k-mesh) on 16 vCPUs, summing to 1.9 h.", "r²SCAN single point, 4 runs (80 atoms, 192 k-points, spin-polarised): 16 to 29 min each on 32 vCPUs (Intel Xeon), summing to 84 min.", "r²SCAN relaxation in a fixed cell, with its SCF unconverged, 6 runs (80 atoms, 3×3×3 k-mesh, spin-polarised): from 66 min (2 steps) to 4.7 h on 16 vCPUs, summing to 18 h.", "r²SCAN relaxation in a fixed cell (80 atoms, 3×3×3 k-mesh, spin-polarised, 8 steps): 4.8 h on 32 vCPUs (Intel Xeon).", "r²SCAN relaxation in a fixed cell (80 atoms, 3×3×3 k-mesh, spin-polarised, 16 steps): 8.7 h on 16 vCPUs (Intel Xeon).", "r²SCAN relaxation in a fixed cell, out of memory, 3 runs (80 atoms, 3×3×3 k-mesh, spin-polarised): 5 to 9 s each on 32 vCPUs (Intel Xeon), summing to 20 s.", "Together these used 685 vCPU-hours."]}}